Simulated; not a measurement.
{"material": "amorphous Ti₀.₉Ta₀.₁O₂.₀₅ on InAlAs₂", "family": "amorphous insulators on silicon, germanium and other cubic channels", "design": {"channel": "InAlAs2", "host": "Ti", "guest": "Ta", "share": 0.1, "nitrogen": 0}, "what": "one periodic stack of amorphous Ti₀.₉Ta₀.₁O₂.₀₅ and InAlAs₂(001), with two interfaces", "formula": "Al24In24Ta4Ti40As40O102", "method": "A stack is periodic, with two abrupt interfaces on InAlAs₂(001), and has no native oxide, interlayer, hydrogen or fixed charge. Both of the channel's faces end in Al and In. The insulator has just enough extra anions to take the electrons of the faces' cut bonds. The channel is an unstrained, ordered cell of eight atoms, and not a random alloy. The insulator was melted and quenched between the faces by the learned potential PET-MAD, with every mass set to 25 u, under restraints that keep the channel whole, its back bonds free of anions, the anions apart and the film unpolarised. Then r²SCAN relaxed it for up to about eight steps at one k-point, with the channel's inner planes held, and lined up the two sides by the potentials at their atoms. The insulator's edges are medians over 6 cells of the glass alone, which PET-MAD quenched and r²SCAN relaxed. They are from PBE0 with 1/ε∞ of exact exchange, in one snapshot of PET-MAD's zero-point and 300 K vibrations. The channel's edges are HSE06's at r²SCAN's lattice, with the valence edge raised as spin–orbit coupling raises r²SCAN's. The code is our DFT code, but for the channel's lattice and spin–orbit shift and the glass's ε∞, which are VASP's.", "check_against_measurements": {"summary": "This method failed its check, against internal photoemission from one group on 12 channels and photoemission from seven groups on silicon. Between channels, a change in the insulator's conduction edge over the channel's valence edge was 0.68 eV off (root mean square), where 0.5 was allowed and predicting no change gives 0.70. A change of insulator was 0.69 eV off for electrons, against 0.64, and 0.87 for holes, against 0.92. Without silica, both were about twice as far off as predicting no change. Against internal photoemission, the conduction edges of insulators other than silica lay 0.5 eV too low on silicon, on average, and 0.5 eV too high on germanium. Barriers for holes were 0.7 eV too high on average, and Al₂O₃'s and HfO₂'s on silicon 0.9 to 2.3 eV too high. Nine of the alloy channels weren't compared, SiGe among them. The channel's gap, which the barrier for electrons subtracts, is unchecked, as are the density, the permittivity and the bonds.", "properties": {}}, "caveats": ["The potential feels no long-range field, and it sets where the ions near the interface end up, and so the interface's dipole. Melting eight pairs again in r²SCAN moved their mean barriers by up to 0.7 eV, and the standard errors leave that out.", "A stack has a gap if r²SCAN gives it over 0.3 eV at its one k-point. The others are averaged in, and the mean is unsound if they are the majority.", "By our own rule, a cell is partly crystallised if its cations' strongest Bragg peak is over half a perfect crystal's. Glassy ones have 0.15 to 0.4 of it, and some lie between.", "The hybrid's gaps of these glasses can miss those of real films by about 2 eV either way. Silica's is 9.9 eV against a measured 8.9 (Afanas'ev and Stesmans, 2000)."], "this_stack": {"electron_barrier_ev": 0.401, "hole_barrier_ev": 2.891, "r2scan_gap_at_one_k_point_ev": 1.186}, "mean_of_all_stacks": {"electron_barrier_ev": 0.336, "hole_barrier_ev": 2.956, "percent_with_a_gap": 100.0}, "partly_crystallised": false, "strongest_bragg_peak_of_the_cations": 0.205, "mean_atom_of_the_channel_faces": {"bonds_to_insulator_anions": 2.188, "bonds_to_insulator_cations": 0.188, "bonds_along_the_face": 0.0, "share_with_under_four_bonds": 0.0}, "largest_force_left_ev_angstrom": 0.044, "quench_ps": 13.8, "structure_from_learned_potential": {"lattice_angstrom": [[11.771, 0.0, 0.0], [0.0, 11.771, 0.0], [0.0, 0.0, 30.802]], "sites_fractional": [["Al", 0.0052, 0.9971, 0.4727], ["In", 0.2735, 0.2752, 0.4686], ["Al", 0.9785, 0.4837, 0.4862], ["In", 0.2754, 0.7771, 0.4693], ["Al", 0.4814, 0.9842, 0.4754], ["In", 0.7755, 0.2637, 0.4895], ["Al", 0.4923, 0.4837, 0.4745], ["In", 0.7098, 0.7112, 0.477], ["As", 0.1061, 0.3788, 0.4319], ["As", 0.3887, 0.1239, 0.4268], ["As", 0.1167, 0.8718, 0.4248], ["As", 0.3876, 0.6213, 0.4279], ["As", 0.6206, 0.3597, 0.4337], ["As", 0.8847, 0.1321, 0.4323], ["As", 0.6056, 0.8649, 0.4295], ["As", 0.8803, 0.6188, 0.4336], ["Al", 0.9988, 0.2505, 0.3831], ["In", 0.25, 0.0017, 0.3802], ["Al", 0.9935, 0.7443, 0.383], ["In", 0.2443, 0.4987, 0.3825], ["Al", 0.5049, 0.2495, 0.3819], ["In", 0.7498, 0.9994, 0.3857], ["Al", 0.4975, 0.7467, 0.3801], ["In", 0.7476, 0.4942, 0.3843], ["As", 0.1142, 0.125, 0.3344], ["As", 0.3858, 0.375, 0.3344], ["As", 0.1142, 0.625, 0.3344], ["As", 0.3858, 0.875, 0.3344], ["As", 0.6142, 0.125, 0.3344], ["As", 0.8858, 0.375, 0.3344], ["As", 0.6142, 0.625, 0.3344], ["As", 0.8858, 0.875, 0.3344], ["Al", 0.0, 0.0, 0.2866], ["In", 0.25, 0.25, 0.2866], ["Al", 0.0, 0.5, 0.2866], ["In", 0.25, 0.75, 0.2866], ["Al", 0.5, 0.0, 0.2866], ["In", 0.75, 0.25, 0.2866], ["Al", 0.5, 0.5, 0.2866], ["In", 0.75, 0.75, 0.2866], ["As", 0.1142, 0.375, 0.2388], ["As", 0.3858, 0.125, 0.2388], ["As", 0.1142, 0.875, 0.2388], ["As", 0.3858, 0.625, 0.2388], ["As", 0.6142, 0.375, 0.2388], ["As", 0.8858, 0.125, 0.2388], ["As", 0.6142, 0.875, 0.2388], ["As", 0.8858, 0.625, 0.2388], ["Al", 0.0, 0.25, 0.1911], ["In", 0.25, 0.0, 0.1911], ["Al", 0.0, 0.75, 0.1911], ["In", 0.25, 0.5, 0.1911], ["Al", 0.5, 0.25, 0.1911], ["In", 0.75, 0.0, 0.1911], ["Al", 0.5, 0.75, 0.1911], ["In", 0.75, 0.5, 0.1911], ["As", 0.1142, 0.125, 0.1433], ["As", 0.3858, 0.375, 0.1433], ["As", 0.1142, 0.625, 0.1433], ["As", 0.3858, 0.875, 0.1433], ["As", 0.6142, 0.125, 0.1433], ["As", 0.8858, 0.375, 0.1433], ["As", 0.6142, 0.625, 0.1433], ["As", 0.8858, 0.875, 0.1433], ["Al", 0.9978, 0.0024, 0.0966], ["In", 0.2458, 0.2555, 0.0954], ["Al", 0.0038, 0.4976, 0.0941], ["In", 0.2487, 0.7527, 0.0935], ["Al", 0.4935, 0.0045, 0.0967], ["In", 0.745, 0.2552, 0.097], ["Al", 0.4911, 0.5099, 0.0975], ["In", 0.7526, 0.7484, 0.095], ["As", 0.1216, 0.3808, 0.0442], ["As", 0.3766, 0.1231, 0.0479], ["As", 0.1052, 0.8753, 0.0501], ["As", 0.3828, 0.6226, 0.0447], ["As", 0.6022, 0.3818, 0.0531], ["As", 0.8819, 0.1334, 0.052], ["As", 0.6069, 0.878, 0.0512], ["As", 0.8914, 0.624, 0.0464], ["Al", 0.0085, 0.2391, 0.0004], ["In", 0.2128, 0.0252, 0.002], ["Al", 0.9825, 0.7664, 0.9929], ["In", 0.2704, 0.4891, 0.9876], ["Al", 0.4785, 0.2692, 0.006], ["In", 0.75, 0.9945, 0.0064], ["Al", 0.5166, 0.7375, 0.0008], ["In", 0.7311, 0.5076, 0.0063], ["O", 0.8063, 0.0857, 0.9504], ["O", 0.3677, 0.0628, 0.8599], ["O", 0.0286, 0.5134, 0.9006], ["Ti", 0.0163, 0.6631, 0.9078], ["Ti", 0.0294, 0.5509, 0.6476], ["O", 0.0798, 0.1751, 0.6928], ["O", 0.9118, 0.6305, 0.6256], ["O", 0.8916, 0.0083, 0.5618], ["O", 0.469, 0.7471, 0.5578], ["Ti", 0.9822, 0.1525, 0.743], ["O", 0.6433, 0.0466, 0.696], ["O", 0.2596, 0.131, 0.657], ["O", 0.6799, 0.0375, 0.6072], ["O", 0.2772, 0.1295, 0.9395], ["O", 0.0961, 0.72, 0.9583], ["O", 0.0854, 0.5762, 0.7748], ["O", 0.4621, 0.2381, 0.7237], ["Ti", 0.5685, 0.8867, 0.9197], ["Ti", 0.6602, 0.4805, 0.6946], ["O", 0.0038, 0.7897, 0.7181], ["Ti", 0.8011, 0.6727, 0.8344], ["Ti", 0.7096, 0.0384, 0.7896], ["O", 0.2805, 0.3312, 0.6114], ["O", 0.7624, 0.4711, 0.6499], ["O", 0.7077, 0.7027, 0.8821], ["O", 0.4203, 0.9556, 0.6732], ["Ti", 0.3652, 0.8601, 0.5638], ["O", 0.976, 0.3297, 0.9575], ["O", 0.5505, 0.5313, 0.7464], ["Ti", 0.1976, 0.2461, 0.8112], ["Ti", 0.0547, 0.3616, 0.9094], ["Ti", 0.7384, 0.6954, 0.9382], ["O", 0.3296, 0.5116, 0.7384], ["O", 0.9473, 0.9466, 0.8959], ["O", 0.5639, 0.0382, 0.9191], ["Ti", 0.5934, 0.1922, 0.9186], ["Ti", 0.1826, 0.4787, 0.738], ["O", 0.534, 0.0487, 0.8009], ["O", 0.7007, 0.8503, 0.9471], ["O", 0.0172, 0.3937, 0.6375], ["O", 0.8425, 0.05, 0.7554], ["O", 0.5572, 0.8602, 0.8607], ["O", 0.9054, 0.8932, 0.4856], ["Ti", 0.7721, 0.2985, 0.7539], ["Ti", 0.4876, 0.2059, 0.7815], ["Ti", 0.1095, 0.6792, 0.5547], ["O", 0.7386, 0.5148, 0.9364], ["Ti", 0.7591, 0.6613, 0.6357], ["O", 0.8918, 0.6957, 0.9489], ["O", 0.9771, 0.8933, 0.8026], ["O", 0.781, 0.8568, 0.7123], ["O", 0.7006, 0.6463, 0.6956], ["Ta", 0.6781, 0.7589, 0.7463], ["O", 0.7418, 0.4536, 0.749], ["O", 0.8458, 0.2482, 0.6215], ["Ti", 0.533, 0.6082, 0.5623], ["Ti", 0.8679, 0.3517, 0.6598], ["O", 0.9988, 0.7796, 0.5585], ["O", 0.1978, 0.3816, 0.9378], ["O", 0.5923, 0.4923, 0.8571], ["Ti", 0.1594, 0.0233, 0.6917], ["O", 0.469, 0.9828, 0.5829], ["O", 0.6572, 0.1877, 0.7637], ["O", 0.3752, 0.9051, 0.501], ["O", 0.2623, 0.983, 0.7301], ["O", 0.462, 0.2569, 0.9005], ["O", 0.3375, 0.8607, 0.8814], ["O", 0.1345, 0.7527, 0.8803], ["O", 0.6643, 0.6499, 0.7962], ["Ti", 0.7169, 0.4455, 0.8836], ["Ti", 0.9385, 0.0188, 0.9474], ["O", 0.0568, 0.1105, 0.9747], ["O", 0.5013, 0.1594, 0.6393], ["O", 0.5175, 0.4313, 0.6784], ["O", 0.2343, 0.7574, 0.535], ["O", 0.0243, 0.0001, 0.7262], ["Ti", 0.3105, 0.2698, 0.9204], ["O", 0.6469, 0.6105, 0.6007], ["O", 0.1241, 0.6136, 0.6928], ["O", 0.3048, 0.756, 0.7022], ["Ti", 0.2075, 0.7556, 0.6549], ["O", 0.0903, 0.1594, 0.7846], ["O", 0.3875, 0.3969, 0.4992], ["O", 0.1437, 0.8948, 0.6587], ["O", 0.3774, 0.8627, 0.7863], ["O", 0.4393, 0.4897, 0.5738], ["O", 0.1442, 0.9897, 0.8625], ["O", 0.9153, 0.9023, 0.9865], ["Ti", 0.7372, 0.9521, 0.6597], ["O", 0.3412, 0.2005, 0.7958], ["O", 0.7142, 0.8803, 0.7897], ["O", 0.1814, 0.3776, 0.784], ["Ti", 0.6297, 0.4828, 0.7977], ["Ti", 0.0336, 0.8775, 0.8555], ["Ta", 0.164, 0.2685, 0.6458], ["Ti", 0.389, 0.0495, 0.6305], ["O", 0.9343, 0.5252, 0.7006], ["O", 0.5396, 0.8107, 0.7311], ["O", 0.468, 0.8148, 0.9559], ["O", 0.1815, 0.3792, 0.6931], ["O", 0.888, 0.2383, 0.7893], ["O", 0.3781, 0.3406, 0.9748], ["O", 0.0972, 0.0599, 0.5097], ["O", 0.6946, 0.3021, 0.6935], ["Ti", 0.4489, 0.4197, 0.7312], ["Ti", 0.825, 0.2394, 0.8451], ["O", 0.7612, 0.0946, 0.8403], ["O", 0.7243, 0.1832, 0.5496], ["O", 0.8592, 0.029, 0.6499], ["O", 0.2969, 0.6309, 0.942], ["O", 0.8818, 0.391, 0.5061], ["Ti", 0.8176, 0.1075, 0.5947], ["Ti", 0.3787, 0.346, 0.5612], ["O", 0.9325, 0.7322, 0.862], ["O", 0.8986, 0.2807, 0.714], ["O", 0.2287, 0.9119, 0.949], ["O", 0.0664, 0.5634, 0.5203], ["O", 0.9527, 0.2774, 0.8732], ["O", 0.262, 0.2344, 0.5347], ["Ti", 0.9177, 0.899, 0.7477], ["Ta", 0.4381, 0.9358, 0.8331], ["Ti", 0.2483, 0.7636, 0.9248], ["O", 0.2647, 0.0124, 0.5823], ["O", 0.4888, 0.2437, 0.5621], ["Ti", 0.5791, 0.112, 0.5634], ["O", 0.7454, 0.8113, 0.6306], ["O", 0.5681, 0.0587, 0.5103], ["O", 0.7286, 0.3519, 0.818], ["O", 0.7149, 0.2866, 0.8959], ["Ti", 0.3794, 0.8723, 0.7236], ["O", 0.6362, 0.6575, 0.9854], ["Ti", 0.5853, 0.184, 0.6883], ["Ti", 0.8748, 0.8606, 0.5407], ["O", 0.5107, 0.3627, 0.7888], ["O", 0.0909, 0.1889, 0.5984], ["Ti", 0.2631, 0.0021, 0.8972], ["O", 0.5816, 0.5776, 0.5051], ["Ta", 0.9827, 0.641, 0.7379], ["O", 0.3089, 0.796, 0.6146], ["O", 0.8205, 0.5292, 0.848], ["O", 0.7503, 0.7739, 0.5368], ["Ti", 0.1731, 0.1152, 0.5557], ["O", 0.5899, 0.216, 0.9749], ["O", 0.1977, 0.2702, 0.8716], ["O", 0.1386, 0.6373, 0.6129], ["O", 0.8595, 0.6997, 0.7733]]}, "structure_after_r2scan": {"lattice_angstrom": [[11.771, 0.0, 0.0], [0.0, 11.771, 0.0], [0.0, 0.0, 30.802]], "sites_fractional": [["Al", 0.009, 0.9972, 0.4724], ["In", 0.2748, 0.2753, 0.4678], ["Al", 0.9807, 0.4851, 0.4853], ["In", 0.2768, 0.7762, 0.4684], ["Al", 0.4845, 0.9837, 0.4745], ["In", 0.7773, 0.2657, 0.4886], ["Al", 0.4941, 0.4843, 0.4738], ["In", 0.7137, 0.712, 0.4761], ["As", 0.1072, 0.3777, 0.4319], ["As", 0.3903, 0.1244, 0.4269], ["As", 0.1188, 0.8719, 0.4247], ["As", 0.3886, 0.6213, 0.4276], ["As", 0.6222, 0.3593, 0.4334], ["As", 0.8864, 0.1318, 0.4327], ["As", 0.6086, 0.8645, 0.4291], ["As", 0.883, 0.6204, 0.4332], ["Al", 0.9994, 0.2503, 0.3828], ["In", 0.2514, 0.0027, 0.3801], ["Al", 0.9948, 0.7455, 0.3826], ["In", 0.2444, 0.4984, 0.3824], ["Al", 0.5054, 0.2499, 0.3816], ["In", 0.7512, 0.0003, 0.3854], ["Al", 0.4985, 0.7473, 0.3798], ["In", 0.7489, 0.4954, 0.3843], ["As", 0.1142, 0.125, 0.3344], ["As", 0.3858, 0.375, 0.3344], ["As", 0.1142, 0.625, 0.3344], ["As", 0.3858, 0.875, 0.3344], ["As", 0.6142, 0.125, 0.3344], ["As", 0.8858, 0.375, 0.3344], ["As", 0.6142, 0.625, 0.3344], ["As", 0.8858, 0.875, 0.3344], ["Al", 0.0, 0.0, 0.2866], ["In", 0.25, 0.25, 0.2866], ["Al", 0.0, 0.5, 0.2866], ["In", 0.25, 0.75, 0.2866], ["Al", 0.5, 0.0, 0.2866], ["In", 0.75, 0.25, 0.2866], ["Al", 0.5, 0.5, 0.2866], ["In", 0.75, 0.75, 0.2866], ["As", 0.1142, 0.375, 0.2388], ["As", 0.3858, 0.125, 0.2388], ["As", 0.1142, 0.875, 0.2388], ["As", 0.3858, 0.625, 0.2388], ["As", 0.6142, 0.375, 0.2388], ["As", 0.8858, 0.125, 0.2388], ["As", 0.6142, 0.875, 0.2388], ["As", 0.8858, 0.625, 0.2388], ["Al", 0.0, 0.25, 0.1911], ["In", 0.25, 0.0, 0.1911], ["Al", 0.0, 0.75, 0.1911], ["In", 0.25, 0.5, 0.1911], ["Al", 0.5, 0.25, 0.1911], ["In", 0.75, 0.0, 0.1911], ["Al", 0.5, 0.75, 0.1911], ["In", 0.75, 0.5, 0.1911], ["As", 0.1142, 0.125, 0.1433], ["As", 0.3858, 0.375, 0.1433], ["As", 0.1142, 0.625, 0.1433], ["As", 0.3858, 0.875, 0.1433], ["As", 0.6142, 0.125, 0.1433], ["As", 0.8858, 0.375, 0.1433], ["As", 0.6142, 0.625, 0.1433], ["As", 0.8858, 0.875, 0.1433], ["Al", 0.9995, 0.0006, 0.0964], ["In", 0.2473, 0.254, 0.0948], ["Al", 0.0048, 0.4958, 0.0938], ["In", 0.2502, 0.7508, 0.094], ["Al", 0.4952, 0.003, 0.0962], ["In", 0.7465, 0.2541, 0.0974], ["Al", 0.4921, 0.5089, 0.0969], ["In", 0.754, 0.7473, 0.0954], ["As", 0.1214, 0.3781, 0.0423], ["As", 0.3785, 0.1212, 0.0464], ["As", 0.1047, 0.8695, 0.0495], ["As", 0.3848, 0.6235, 0.0437], ["As", 0.6029, 0.3793, 0.0525], ["As", 0.8856, 0.1349, 0.0514], ["As", 0.6101, 0.8766, 0.05], ["As", 0.8915, 0.6226, 0.0455], ["Al", 0.0126, 0.233, 0.9979], ["In", 0.2136, 0.0192, 0.0024], ["Al", 0.9821, 0.7615, 0.9918], ["In", 0.2708, 0.4903, 0.9872], ["Al", 0.4799, 0.2682, 0.0047], ["In", 0.7566, 0.9949, 0.0073], ["Al", 0.5187, 0.7395, 0.9997], ["In", 0.7291, 0.5087, 0.0061], ["O", 0.8121, 0.0818, 0.9491], ["O", 0.3623, 0.0606, 0.856], ["O", 0.0302, 0.5119, 0.898], ["Ti", 0.0178, 0.6606, 0.9062], ["Ti", 0.0402, 0.5473, 0.6469], ["O", 0.0908, 0.176, 0.694], ["O", 0.9213, 0.6223, 0.6245], ["O", 0.8991, 0.0104, 0.5599], ["O", 0.475, 0.7449, 0.5573], ["Ti", 0.9868, 0.1489, 0.742], ["O", 0.6471, 0.0388, 0.6932], ["O", 0.2674, 0.1293, 0.6566], ["O", 0.6861, 0.03, 0.6048], ["O", 0.2793, 0.1333, 0.9366], ["O", 0.0963, 0.7195, 0.9566], ["O", 0.0949, 0.5825, 0.7738], ["O", 0.4617, 0.2292, 0.7217], ["Ti", 0.5701, 0.8916, 0.9193], ["Ti", 0.6617, 0.4752, 0.692], ["O", 0.0095, 0.7883, 0.7153], ["Ti", 0.8048, 0.6647, 0.832], ["Ti", 0.71, 0.034, 0.7874], ["O", 0.2875, 0.3294, 0.6104], ["O", 0.7695, 0.4654, 0.6489], ["O", 0.7108, 0.6909, 0.879], ["O", 0.4239, 0.9526, 0.6719], ["Ti", 0.3713, 0.8586, 0.5622], ["O", 0.9863, 0.3205, 0.9534], ["O", 0.5544, 0.5262, 0.7437], ["Ti", 0.1946, 0.2452, 0.8105], ["Ti", 0.062, 0.3595, 0.9058], ["Ti", 0.7386, 0.6929, 0.9359], ["O", 0.334, 0.5057, 0.7424], ["O", 0.9431, 0.933, 0.8948], ["O", 0.5621, 0.0438, 0.9163], ["Ti", 0.5918, 0.1971, 0.9156], ["Ti", 0.1868, 0.4783, 0.7379], ["O", 0.5323, 0.0465, 0.7997], ["O", 0.704, 0.8478, 0.9426], ["O", 0.0271, 0.389, 0.6368], ["O", 0.8443, 0.0439, 0.7535], ["O", 0.558, 0.8595, 0.8608], ["O", 0.9104, 0.8916, 0.4855], ["Ti", 0.7723, 0.291, 0.7509], ["Ti", 0.4864, 0.1992, 0.7798], ["Ti", 0.1142, 0.6789, 0.5542], ["O", 0.7392, 0.5115, 0.9354], ["Ti", 0.7681, 0.6559, 0.634], ["O", 0.8923, 0.693, 0.9467], ["O", 0.9806, 0.8903, 0.8006], ["O", 0.7861, 0.8523, 0.7105], ["O", 0.7051, 0.6413, 0.6928], ["Ta", 0.6822, 0.7548, 0.7437], ["O", 0.745, 0.4473, 0.7454], ["O", 0.8542, 0.2465, 0.6188], ["Ti", 0.5399, 0.6061, 0.5611], ["Ti", 0.8767, 0.3486, 0.6576], ["O", 0.0044, 0.7806, 0.559], ["O", 0.2038, 0.3903, 0.9341], ["O", 0.5963, 0.4858, 0.8538], ["Ti", 0.1676, 0.0221, 0.6919], ["O", 0.4738, 0.9785, 0.5816], ["O", 0.6569, 0.179, 0.7593], ["O", 0.3793, 0.9029, 0.5001], ["O", 0.2701, 0.9836, 0.7304], ["O", 0.4617, 0.2617, 0.8964], ["O", 0.3359, 0.8605, 0.8794], ["O", 0.1355, 0.7515, 0.8786], ["O", 0.6709, 0.6431, 0.7925], ["Ti", 0.7211, 0.4459, 0.8826], ["Ti", 0.9412, 0.0113, 0.946], ["O", 0.06, 0.1022, 0.9735], ["O", 0.5087, 0.1547, 0.6368], ["O", 0.5179, 0.4268, 0.6763], ["O", 0.2388, 0.7553, 0.5342], ["O", 0.0286, 0.9989, 0.7242], ["Ti", 0.3136, 0.2748, 0.9195], ["O", 0.6564, 0.6059, 0.599], ["O", 0.1312, 0.6142, 0.6917], ["O", 0.3121, 0.7525, 0.7006], ["Ti", 0.2126, 0.756, 0.654], ["O", 0.0932, 0.1509, 0.7849], ["O", 0.3895, 0.3968, 0.4983], ["O", 0.1498, 0.8964, 0.6575], ["O", 0.384, 0.8553, 0.7849], ["O", 0.4465, 0.4883, 0.5722], ["O", 0.1393, 0.9899, 0.8639], ["O", 0.9151, 0.8974, 0.9855], ["Ti", 0.7437, 0.9473, 0.6573], ["O", 0.3403, 0.2089, 0.7941], ["O", 0.7105, 0.8764, 0.7871], ["O", 0.1678, 0.373, 0.7817], ["Ti", 0.6339, 0.4761, 0.7949], ["Ti", 0.0342, 0.8735, 0.8546], ["Ta", 0.1727, 0.2671, 0.6456], ["Ti", 0.394, 0.0468, 0.629], ["O", 0.946, 0.5195, 0.7003], ["O", 0.5439, 0.8052, 0.7272], ["O", 0.4705, 0.819, 0.9551], ["O", 0.1933, 0.3827, 0.6914], ["O", 0.8905, 0.2328, 0.7861], ["O", 0.3787, 0.3392, 0.9734], ["O", 0.1021, 0.0617, 0.5088], ["O", 0.6941, 0.2962, 0.6912], ["Ti", 0.4514, 0.4142, 0.7298], ["Ti", 0.8269, 0.2367, 0.8423], ["O", 0.7623, 0.091, 0.8376], ["O", 0.7271, 0.1822, 0.5493], ["O", 0.8644, 0.0266, 0.6484], ["O", 0.2993, 0.6332, 0.941], ["O", 0.8825, 0.3937, 0.5053], ["Ti", 0.8224, 0.1047, 0.5933], ["Ti", 0.3841, 0.3444, 0.56], ["O", 0.9356, 0.7243, 0.8588], ["O", 0.8995, 0.2715, 0.7106], ["O", 0.2331, 0.9119, 0.9481], ["O", 0.0698, 0.5653, 0.5192], ["O", 0.9532, 0.2818, 0.8687], ["O", 0.2648, 0.2353, 0.534], ["Ti", 0.9222, 0.8957, 0.7459], ["Ta", 0.4366, 0.9305, 0.8327], ["Ti", 0.2478, 0.7635, 0.9238], ["O", 0.271, 0.0129, 0.581], ["O", 0.4932, 0.2416, 0.5601], ["Ti", 0.5847, 0.11, 0.5624], ["O", 0.7587, 0.8062, 0.6285], ["O", 0.5729, 0.0564, 0.5094], ["O", 0.7297, 0.3419, 0.8126], ["O", 0.7161, 0.2867, 0.8921], ["Ti", 0.3853, 0.8688, 0.7225], ["O", 0.6353, 0.6565, 0.9824], ["Ti", 0.5883, 0.1769, 0.6874], ["Ti", 0.8798, 0.8598, 0.5403], ["O", 0.5166, 0.3569, 0.7853], ["O", 0.0985, 0.1888, 0.5986], ["Ti", 0.2626, 0.0046, 0.8964], ["O", 0.5855, 0.5775, 0.5039], ["Ta", 0.9896, 0.6404, 0.7365], ["O", 0.3118, 0.7959, 0.6134], ["O", 0.8235, 0.5189, 0.8437], ["O", 0.7557, 0.7736, 0.5361], ["Ti", 0.178, 0.1156, 0.555], ["O", 0.5903, 0.2213, 0.9715], ["O", 0.1925, 0.2718, 0.8704], ["O", 0.1461, 0.6358, 0.612], ["O", 0.8641, 0.6989, 0.7706]]}, "definitions": "The barrier for holes is the channel's valence edge less the insulator's, and that for electrons is the insulator's conduction edge less the channel's. By our own rule, the glass's valence edge passes over one filled level for every 20 anions, which in oxides usually puts it 0.2 to 0.7 eV under the highest, and with nitrogen can put it further. Its conduction edge passes over up to as many empty levels that are spread over fewer than ten atoms.", "run_times": ["r²SCAN and HSE06 on the channel's crystal in our DFT code (8 atoms): 322 s on 16 vCPUs (Intel Xeon).", "melt, quench and vibrations of the glass with PET-MAD, 6 runs (107 atoms): 2,342 to 2,543 s each on 4 vCPUs (AMD EPYC).", "r²SCAN relaxation of the glass in our DFT code, 6 runs (107 atoms): 296 to 766 s each on 16 vCPUs (AMD EPYC).", "levels of the glass in our DFT code, once with HSE06 and twice with dielectric-dependent PBE0, 6 runs (107 atoms): 340 to 568 s each on 16 vCPUs (AMD EPYC, Intel Xeon).", "melt and quench of the insulator on the channel with PET-MAD, 10 runs (234 atoms): 878 to 1,435 s each on 16 vCPUs (AMD EPYC, Intel Xeon).", "r²SCAN relaxation of the stack in our DFT code, 10 runs (234 atoms): 280 to 949 s each on 16 vCPUs (Intel Xeon)."]}